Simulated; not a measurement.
{"formula": "MoOCl3", "space_group": "P2_1/c", "property": "refractive index and optical absorption", "method": {"name": "r²SCAN+U+rVV10 by independent particles, moved to HSE06's gap, without excitons, local fields, phonons or spin–orbit coupling", "program": "dft", "known_error": "We have no test on magnets, and in our tests on 54 other crystals with direct gaps over 1.2 eV, it missed the refractive index measured below the gap by 3% on average."}, "notes": ["Those differ slightly, which adds to the error of any difference between the runs, and can by itself fail a check.", "In a magnet one shift for all transitions is crude, and those within an ion's own shell, which colour many such crystals, are missing. Local fields would lower the index and the absorption most for light polarised perpendicular to its chains.", "The onsets share the error of HSE06's gap. In our one test on a magnet of a 4d or 5d metal HSE06's gap was about 2 eV wider than the measured one, and in 44 magnetic insulators of 3d metals it missed by 0.7 eV on average.", "Coordinates of k are in the reciprocal axes of the conventional cell.", "The remaining notes are on the crystal's structure and ground state.", "A real form can lie above another if it is made at high pressure or temperature. DFT can also misrank two forms, as r²SCAN puts rutile above anatase, and hcp Co above bcc.", "r²SCAN+U+rVV10 can choose the wrong magnetic order, or give one to a crystal that really has none.", "A U can give moments to a compound with one d electron that really has none, as it does the metal SrVO₃, and VO₂, whose ions really pair."], "caution": "The crystal's structure or ground state is in some doubt; see the notes after the results.", "values": {"refractive_index_at_long_wavelengths": 2.08, "electronic_permittivity": 4.31, "refractive_index_at_589_nm": 2.18, "refractive_index_at_589_nm_by_polarisation": {"along b": 2.11, "at 31° from c": 2.16, "at 29° from a": 2.27}, "birefringence_at_long_wavelengths": 0.118, "birefringence_at_589_nm": 0.151, "abbe_number": null, "onset_of_direct_absorption_at_1_per_μm_eV": 2.81, "onset_above_band_gap_eV": 0.1, "onset_of_direct_absorption_at_10_per_μm_eV": 3.69, "direct_absorption_at_589_nm_per_μm": 0, "efficiency_of_an_ideal_solar_cell_0.5_μm_thick_by_direct_absorption_percent": 6.7}, "structure": {"cell": {"a": 5.664, "b": 13.389, "c": 6.04, "beta": 92.32}, "sites": [["Mo", "4e", 0.0132, 0.1585, 0.3077], ["O", "4e", 0.1795, 0.5767, 0.1056], ["Cl", "4e", 0.1917, 0.6908, 0.5557], ["Cl", "4e", 0.2739, 0.1829, 0.6162], ["Cl", "4e", 0.289, 0.0622, 0.1413]], "relaxed_in": "r²SCAN+U+rVV10 (U = 2.7 eV on Mo)", "starting_structure": "a measured one from the Crystallography Open Database"}, "ground_state": {"method": "r²SCAN+U+rVV10", "program": "dft", "energy_above_hull_meV_per_atom": 27, "magnetic_order": "antiferromagnetic", "kind_of_order_is_decided_in_this_method": false}, "notes_on_the_results": {"notes": ["Every transition is moved up by 0.18 eV, which makes the least direct gap 2.72 eV, as in HSE06. That is also its band gap, to within 0.02 eV.", "The transition across r²SCAN+U+rVV10's least direct gap, at the zone-boundary point k = (0.5, 0.5, 0), is weak: its Kane energy 2|p|²/m is 0.03 eV, as a mean over polarisations. The first transition at that point whose mean Kane energy is 1 eV or more lies 2.34 eV higher.", "Some polarisation reaches 1 per μm at 2.72 eV, and at 3.03 eV all of them do, a spread of 0.31 eV. The first polarisation lies along b and the last along b, 0° apart. In between, the strongest absorption falls back to 1.6 per μm, at 2.82 eV.", "Up to 10 eV, the mean ε₂, smoothed, has peaks of 0.59 at 3.0 eV, 3.5 at 3.9 eV and 5.7 at 6.6 eV.", "The mean index rises by 0.1057 from 656 to 486 nm, for an Abbe number of 11.2, which doesn't count, since the crystal absorbs at or near those wavelengths.", "Sunlight (AM1.5G) offers 3.9 mA/cm² above the band gap of 2.71 eV, of which a film 500 nm thick on a mirror, with no reflection at its front, absorbs 3.0. With only the radiative loss of a perfect absorber with that gap, a film's efficiency would be 6.7%.", "The remaining notes are on the crystal's structure and ground state.", "The crystal lies 27 meV per atom above another structure of this formula, one from our own calculations in space group P-42_1m.", "The magnetic order is undecided, since the lowest states are too close to rank with confidence.", "The gap depends on the order: in r²SCAN+U+rVV10 and on the same k-points, another state, with a net moment of 1.0 μB per formula unit, has a gap that is 0.06 eV narrower.", "The gap in r²SCAN+U+rVV10 may be too narrow, but a U on Mo or W can also open a gap in a crystal that is really a metal."]}, "run_times": {"this_property": ["HSE06 single point with band energies (20 atoms, 16 k-points, bands at 4 k-points, spin-polarised): 97 s on 16 vCPUs (AMD EPYC).", "PBEsol+U single point, 2 runs (20 atoms, 8 k-points, spin-polarised): 13 to 28 s each on 4 vCPUs (AMD EPYC).", "PBEsol+U search for the lowest filling of the orbitals (20 atoms, 8 k-points, spin-polarised, light settings): 29 s on 4 vCPUs (AMD EPYC).", "HSE06 single point with band energies (20 atoms, 16 k-points, bands at 4 k-points, spin-polarised): 6.6 min on 16 vCPUs (AMD EPYC).", "r²SCAN+U+rVV10 single point with independent-particle optics, 2 runs (20 atoms, 80 k-points, spin-polarised): 84 s (1 k-point for the optics, 59 empty bands) and 16 min (105 empty bands) on 16 vCPUs (AMD EPYC).", "Together these used 7.0 vCPU-hours."]}}